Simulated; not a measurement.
{"formula": "CrV2Te2Se4", "space_group": "Pc", "property": "Bader charges", "method": {"name": "r²SCAN+rVV10, with Bader's analysis of the density", "program": "our DFT code", "known_error": "In our tests on over 100 crystals, our DFT code's and VASP's mean charges of an element differed by 0.01 e in the median, and by about 0.3 e at most, in perchlorates, where our DFT code's match a calculation with all the electrons."}, "notes": ["A Bader charge is not an oxidation state: in a salt it's usually smaller, and in an alloy it also counts how the atoms share the space.", "Our own script averages the atoms' charges, and gives any maximum of the density on a bond between two like atoms of a non-metal or metalloid to those atoms.", "Electrons between the atoms, as in an electride, count as an atom's unless the density has a maximum there.", "The values leave out spin–orbit coupling.", "The remaining notes are on the crystal's structure and ground state.", "Without a U, r²SCAN+rVV10 can turn an insulating sulfide or selenide with moments into a metal, as r²SCAN did GaV₄S₈ in our tests, though most such metals had no gap in HSE06 either.", "r²SCAN+rVV10 can give a metal moments that are too large, or that the real one lacks, and can choose the wrong order."], "structure": {"cell": {"a": 20.096, "b": 3.417, "c": 5.847, "beta": 95.75}, "sites": [["Cr", "2a", 0, 0.245, 0], ["V", "2a", 0.3413, 0.2541, 0.4451], ["V", "2a", 0.6574, 0.2541, 0.2238], ["Te", "2a", 0.0922, 0.2496, 0.3681], ["Te", "2a", 0.9079, 0.2495, 0.3043], ["Se", "2a", 0.2632, 0.2481, 0.085], ["Se", "2a", 0.4191, 0.2482, 0.1389], ["Se", "2a", 0.5796, 0.2481, 0.5299], ["Se", "2a", 0.7355, 0.2481, 0.584]], "relaxed_in": "r²SCAN+rVV10", "starting_structure": "a calculated one from the Alexandria database"}, "values": {"mean_charges_e": {"Cr": 0.84, "V": 1.38, "Te": -0.38, "Se": -0.71}, "mean_basin_volumes_Å3": {"Cr": 11.9, "V": 10.1, "Te": 30.4, "Se": 26.7}}, "ground_state": {"method": "r²SCAN+rVV10", "program": "our DFT code", "energy_above_hull_meV_per_atom": 174, "magnetic_order": "antiferromagnetic"}, "notes_on_the_results": {"notes": ["The remaining notes are on the crystal's structure and ground state.", "The crystal's structure is within 0.1 Å of space group R3m.", "The crystal's relaxation began in space group P3m1 with 9 atoms in the primitive cell, and didn't keep that symmetry."]}, "run_times": {"this_property": ["Our DFT code, r²SCAN+rVV10 single point with Bader charges (36 atoms, 256 k-points, spin-polarised): 17 min on 32 vCPUs (AMD EPYC)."]}}